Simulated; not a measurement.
{"formula": "In2GeS4", "space_group": "Pnma", "property": "point defect", "of": {"defect": "N on S's site", "site": ["S", "4c", 0.0889, 0.25, 0.4478]}, "method": {"name": "HSE06 supercell at one k-point, with the atoms held where r²SCAN left them after a search in PBEsol, and corrected for its size", "program": "VASP 6.6.1, with our DFT code for the band gap and the permittivities, and pydefect 0.10.1 for the correction", "known_error": "Only two deep acceptors' levels were checked, which were 0.06 and 0.13 eV deeper than measured; it binds localised holes less deeply than our study in r²SCAN, by up to 2 eV in the widest gaps."}, "notes": ["Only the nearest neighbours are listed, so longer bonds may be left out."], "values": {"host_band_gap_eV": 1.29, "stable_charges": [1, -1], "transition_levels": [{"charges": "+1/-1", "above_valence_band_eV": 0.5, "below_conduction_band_eV": 0.79}]}, "structure": {"cell": {"a": 12.707, "b": 3.891, "c": 12.839}, "sites": [["In", "4c", 0.0711, 0.25, 0.0955], ["In", "4c", 0.1247, 0.25, 0.6371], ["Ge", "4c", 0.3189, 0.25, 0.8662], ["S", "4c", 0.0889, 0.25, 0.4478], ["S", "4c", 0.265, 0.25, 0.1877], ["S", "4c", 0.3803, 0.25, 0.4741], ["S", "4c", 0.4673, 0.25, 0.7421]], "relaxed_in": "r²SCAN", "starting_structure": "a guess, made by putting other elements into another crystal's structure, and relaxing or resizing it with learned potentials"}, "ground_state": {"method": "r²SCAN", "program": "our DFT code", "energy_above_hull_meV_per_atom": 43, "magnetic_order": "none"}, "notes_on_the_results": {"notes": ["Charges from +1 to −1 were calculated, in a supercell of 84 atoms whose images lie 11.7 Å apart. There, at one mean-value k-point, away from Γ, VASP relaxed twelve defect structures with PBEsol, and then, with r²SCAN, the best at each charge that the defect held. A relaxation stops, often at its first step in the second functional, once it is predicted to gain under 4 meV more in the first or 8 meV in the second, and that gain is counted. One that runs out of steps may have up to 50 meV left. The size correction (after Kumagai and Oba) uses a static permittivity of 13 to 21 by axis. Of three sites it is on the one that is lowest at a charge of −1, by 0.01 and 1.02 eV in PBEsol. Its other charges were started only there, and on another site its levels may differ. Of the four sites that S has, only three were calculated.", "VASP then ran HSE06 on four of the defect's structures and on the perfect cell, with the atoms held. Those are the states that were stable in r²SCAN or might become so, and the hybrid hasn't tested any other charge. The valence-band top is the perfect cell's highest level, moved by r²SCAN's step from its k-point to the true top, and the gap of 1.3 eV is HSE06's by our DFT code.", "As the Fermi level rises through the gap, the defect's charge goes from +1 to −1. (+1/−1) lies 0.50 eV above the valence-band top and 0.79 eV below the conduction-band bottom. It takes more than one electron at once (negative U), and there the charge 0 lies 0.16 eV higher.", "Counting from the valence-band top, the study from r²SCAN's energies, in the same gap, has (+1/0) at 0.36 eV; (0/−1) at 0.40 eV. That study's energy at a charge of 0 isn't plain r²SCAN's, whose self-interaction tends to spread a carrier. The trapped hole's energy is taken from its orbital, as calculated in the same structure without that carrier.", "At a charge of −1, it has 2 Ge at 1.93 Å and 1 In at 2.12 Å, where S had 1 In at 2.47 Å and 2 Ge at 2.50 Å, and lies 0.4 Å off the site. At a charge of +1, it has 1 S at 1.71 Å, 1 Ge at 1.94 Å and 1 In at 2.14 Å, where S had 1 In at 2.47 Å and 2 Ge at 2.50 Å (of which 1 Ge is now 4.23 Å away), and lies 1.2 Å off the site.", "With self-interaction taken out, the study in r²SCAN traps a hole 0.40 eV from the valence-band top, at a charge of 0. Methods can differ by half an eV or more on such a carrier, even on one structure.", "The remaining notes are on the crystal's structure and ground state.", "At its size, the gap in r²SCAN is typically 20 to 40% too narrow, by our tests, and can be under half the real one."]}, "run_times": {"this_property": ["Our DFT code, r²SCAN single point (28 atoms, 20 k-points): 21 s on 4 vCPUs (AMD EPYC).", "Our DFT code, HSE06 single point (28 atoms, 24 k-points): 3.4 min on 32 vCPUs (AMD EPYC).", "Our DFT code, r²SCAN single point with band energies (28 atoms, 32 k-points, bands at 4 k-points): 24 s on 4 vCPUs (AMD EPYC).", "Our DFT code, r²SCAN DFPT Γ-point phonons, permittivity and Born charges with their ground state (28 atoms, 40 k-points, 176-point k-mesh for the density and further k-points of its own for the field's response): 5.3 min on 16 vCPUs (AMD EPYC).", "pydefect, finite-size charge corrections, 20 runs: 2 to 4 s each on 4 vCPUs, summing to 54 s.", "Its runs, timed or not, include those on the perfect crystal, and the semilocal search for the defect's structures."]}}